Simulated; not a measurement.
{"formula": "Sc2SeS2", "space_group": "Immm", "property": "point defect", "of": {"defect": "Mg on Sc's site"}, "method": {"name": "r²SCAN supercell at one k-point, searched from several starting structures in PBEsol, corrected for its size, and set against HSE06's band edges", "program": "VASP 6.6.1, with our DFT code for the band edges and the permittivity, and pydefect 0.10.1 for the correction", "known_error": "Twenty-four acceptors' levels were 0.26 eV from measured ones on average, and mostly too deep, and localised holes were up to 0.8 eV too deep; formation energies were 0.5 eV off for Schottky and Frenkel pairs, nearly all in halides, and a like calculation of neutral oxygen vacancies was 0.8 eV off."}, "notes": ["Charges from +3 to −1 were calculated, in a supercell of 50 atoms whose images lie 10.9 Å apart. There, at one mean-value k-point, away from Γ, VASP relaxed 16 defect structures with PBEsol, and then, with r²SCAN, the best at each charge that the defect held. A relaxation stops, often at its first step in the second functional, once it is predicted to gain under 4 meV more in the first or 8 meV in the second, and that gain is counted. One that runs out of steps may have up to 50 meV left. The size correction (after Kumagai and Oba) uses a static permittivity of 15 to 22 by axis.", "Only the nearest neighbours are listed, so longer bonds may be left out.", "The remaining notes are on the crystal's structure and ground state.", "The gap in r²SCAN is typically 20 to 30% too narrow, by our tests."], "caution": "Some of these results are doubtful; see the notes after them.", "values": {"host_band_gap_eV": 2.13, "stable_charges": [0, -1], "further_charges_may_be_stable": true, "transition_levels": [{"charges": "0/-1", "above_valence_band_eV": 0.19, "below_conduction_band_eV": 1.93, "kind": "hole localised at the defect"}], "formation_energy_with_fermi_level_at_valence_band_top_eV": {"+1": 1.58, "0": 1.38, "-1": 1.57}, "formation_energy_with_fermi_level_in_mid_gap_eV": 0.51, "growth_for_these_energies": {"favours_the_defect": "most", "chemical_potentials_from_elements_at_0_K_eV": {"Mg": -3.07, "Sc": -4.92}, "in_equilibrium_with": ["the phases into which the crystal would decompose, in its place", "elemental Se", "solid Sc₂S₃ from the Materials Project", "solid Sc₂Se₃ from the Materials Project", "solid MgSc₂S₄ from the Materials Project"]}, "unpaired_electrons": {"0": 1, "-1": 0}, "capture_of_a_carrier": {"charge_before": 0, "captures": "electron", "zero_phonon_line_eV": 1.93, "relaxation_energy_eV": 0.45, "mean_phonon_energy_meV": 31, "huang_rhys_factor": 14.7, "classical_barrier_to_nonradiative_capture_eV": 1.21, "emission_peak_if_radiative_eV": 1.48, "emission_width_at_300_K_eV": 0.38}}, "structure": {"cell": {"a": 3.765, "b": 5.112, "c": 11.86}, "sites": [["Sc", "4i", 0, 0, 0.1631], ["Se", "2b", 0, 0.5, 0.5], ["S", "4j", 0.5, 0, 0.3098]], "relaxed_in": "r²SCAN", "starting_structure": "a calculated one, made by putting other elements into a structure from the Materials Project or the Crystallography Open Database and relaxing it with the learned potential PET-OMat"}, "ground_state": {"method": "r²SCAN", "program": "our DFT code", "energy_above_hull_meV_per_atom": 13, "magnetic_order": "none"}, "notes_on_the_results": {"notes": ["Aligned by the mean electrostatic potential, HSE06's valence-band top lies 0.27 eV below r²SCAN's, and its conduction-band bottom 0.28 eV above r²SCAN's, whose gap is 1.59 eV with the supercell's settings. Unless it is said below, a deep level stays put while those edges move, so its depth changes by that edge's shift.", "At the level (0/−1) the hole is localised on a single Se (one with 1 Mg and 3 Sc neighbours). Its energy is taken from the orbital that it empties, in the distorted cell with that orbital filled, since r²SCAN would spread it out, and moves with the valence-band top from r²SCAN to HSE06. It isn't known whether the defect can turn positive, since no starting structure put a second hole into the first one's distortion.", "At a charge of −1, it has 4 S at 2.59 Å and 2 Se at 2.75 Å, where Sc had 4 S at 2.57 Å and 2 Se at 2.70 Å. At a charge of 0 the defect has the localised hole. 69% of its orbital is on one Se. The Se's 3 bonds to Sc, of 2.65 to 2.69 Å, lengthen by between 0.13 and 0.16 Å, and its bond to Mg, of 2.75 Å, lengthens by 0.05 Å.", "At a charge of +1 it or the atoms near it can rearrange, but the best such structure that was found misses being stable by 0.20 eV where it comes nearest: it has 2 Se at 2.60 Å and 4 S at 2.60 to 2.67 Å, where Sc had 4 S at 2.57 Å and 2 Se at 2.70 Å, and 2 S atoms have moved 0.9 Å off their sites, and two S have formed a bond of 2.11 Å.", "These energies put the crystal 13 meV per atom above its competing phases of other formulas, which is within the functional's error, so it is taken as level with them, which narrows the chemical potentials' range or fixes them.", "At a charge of 0 the defect can capture an electron from the conduction-band bottom, which frees 1.93 eV. The atoms then move, by 1.8 amu^½ Å in mass-weighted distance, and give 0.45 eV to phonons, so the emission peaks at 1.48 eV. Of that relaxation, 0.15 eV is the correction for the cell's size, mostly for the ions' polarisation beyond it. The motion and its forces are only those within the cell. By the forces that set off that motion, the phonons' mean energy is 31 meV, and so the Huang–Rhys factor is 15. That makes the band 0.28 eV wide at half its height in the cold, and 0.38 eV at 300 K. The two states' parabolas cross 1.2 eV up, which is the classical barrier to capture without light. Any error in HSE06's gap passes into these energies. Stiff modes rule the phonons' mean energy, so the Huang–Rhys factor is a lower bound. In our tests in GaN, this method's emission peaks were 0.15 to 0.9 eV too low.", "With the Fermi level less than 0.56 eV below the conduction-band bottom its energy is below zero, so it would form until it had pushed the Fermi level back."]}, "run_times": {"this_property": ["Our DFT code, r²SCAN single point (5 atoms, 72 k-points): 5 s on 4 vCPUs (AMD EPYC).", "Our DFT code, HSE06 single point with band energies (5 atoms, 72 k-points, bands at 3 k-points): 80 s on 16 vCPUs (AMD EPYC).", "Our DFT code, r²SCAN single point with band energies (5 atoms, 243 k-points, bands at 4 k-points): 9 s on 4 vCPUs (AMD EPYC).", "Our DFT code, r²SCAN DFPT Γ-point phonons, permittivity and Born charges with their ground state (5 atoms, 144 k-points, further k-points of its own for the field's response): 17 s on 16 vCPUs (AMD EPYC).", "pydefect, finite-size charge corrections, 24 runs: 2 to 3 s each on 4 vCPUs (AMD EPYC), summing to 55 s.", "Its runs, timed or not, include those on the perfect crystal, and any on an element, but not those behind its hull of competing phases."]}}